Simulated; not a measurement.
{"property": "energy of a planar fault", "host": "BAs", "host_structure": "zinc-blende", "fault": "antiphase boundary on (1 1 0)", "condition": "+3% of normal strain", "series": ["The antiphase boundary on (1 1 0) in zinc-blende BAs, by normal strain"], "definition": "The energy is the excess over the perfect crystal, for each unit of the fault's area. The two elements change places across the boundary, so that as built like atoms bond, as many of each. As it relaxed, its two sides moved 0.2 Å sideways from the ideal structure's. The strain lies along the normal, with the plane's lattice held, and the crystal free to shear. Every functional's energy is at r²SCAN's constant normal stress, and counts the work done against that, which is most of the strain's effect, so their agreement on it says little.", "method": "r²SCAN in our DFT code, with plane waves and PAW, in a periodic cell of 72 atoms with no vacuum, and two boundaries in its 63 Å. Its structure was searched for in the unstrained neutral crystal. The learned potential PET-MAD relaxed 4 shaken starts, and 4 in cells doubled in the plane. r²SCAN relaxed the ideal structure, the potential's lowest and a shake of the best, with the atoms and the cell's third vector free. No atom was added or removed. The best was then shaken and relaxed again with the normal strain, so a quite different form that this favours would be missed. The plane waves faded out smoothly about a cutoff of 390 eV, with Gaussian smearing of 0.01 eV, and energies are taken to zero width. It was relaxed on 8×6×1 k-points, and its energy is on 14×10×1. Our DFT code's search for lower electronic states ran on each final structure, and included magnetic ones. HSE06, PBEsol and LDA repeated it as single points on r²SCAN's structures, at 300, 300 and 300 eV. The structures were scaled by 0.997 for PBEsol and 0.989 for LDA, which brings the pure host to that functional's own volume. HSE06 took the coarser mesh, and its energies add r²SCAN's change from that to the finer one. TASK gave band edges alone. As one of a random few per cent, r²SCAN's single points were repeated in VASP 6.6.1, at 520 eV and from our DFT code's moments, on the coarser mesh and with our DFT code's change to the finer one added. There is no spin–orbit coupling, and no vibration or temperature. Neighbours are listed out to 2.53 Å, or to 1.22 times the nearest one's distance if that is more.", "known_errors": "Boundaries of this sort haven't been checked against measurements. Cells half as long again moved 14 faults' energies by 1.2 mJ/m² (0.5%) on average, and at most by 9 (2.5%). A search with about three times the starts changed none of 19 boundaries drawn at random. The effect of strain or of carriers hasn't been checked against measurements.", "fault_energy_mJ_per_m2": {"r2SCAN": 306, "HSE06": 327, "PBEsol": 275, "LDA": 292, "r2SCAN in VASP": 306}, "agreement": "The methods agree on the sign. They span 52, or 17% of their mean size.", "band_edges": {"about": "These are one-electron levels of the repeated cell, with no exciton. Each shift is from the perfect crystal's edge, aligned by the atoms' potentials midway between faults, and a narrowing over the gap means that the bands overlap. r²SCAN looked for the edges at the crystal's valleys and along lines of the plane's zone, and the other functionals took its best k-points, which are in the cell's first two reciprocal vectors. A share is a level's within 4 Å of a fault's middle, where 22% of the atoms lie. A level that the fault binds weakly or repels depends on the faults' spacing. A shift away from the gap comes from the repetition, and a lone fault has none. Against 12 measured falls of an exciton's energy at stacking faults, HSE06's narrowing had a median error of 23% (0.03 eV). It was within 15% for six of seven faults in 4H-SiC and 78% too large for the (4,1) fault, and 31 to 52% too small in GaN, ZnO and GaAs. Other boundaries' levels weren't checked. Cells half as long again moved five narrowings by 0.02 eV (14%) on average, and more than doubled 3C-SiC's, which is polar.", "HSE06": {"perfect_gap_eV": 1.578, "narrowing_eV": 0.077, "last_filled_level": {"shift_eV": 0.032, "share_near_a_fault": 0.26, "k_in_the_plane": [0.0, 0.0]}, "first_empty_level": {"shift_eV": -0.045, "share_near_a_fault": 0.76, "k_in_the_plane": [0.475, 0.0]}}, "r2SCAN": {"perfect_gap_eV": 1.123, "narrowing_eV": 0.075, "last_filled_level": {"shift_eV": 0.026, "share_near_a_fault": 0.24, "k_in_the_plane": [0.0, 0.0]}, "first_empty_level": {"shift_eV": -0.049, "share_near_a_fault": 0.78, "k_in_the_plane": [0.475, 0.0]}}, "TASK": {"perfect_gap_eV": 1.332, "narrowing_eV": 0.096, "last_filled_level": {"shift_eV": 0.021, "share_near_a_fault": 0.24, "k_in_the_plane": [0.0, 0.0]}, "first_empty_level": {"shift_eV": -0.075, "share_near_a_fault": 0.79, "k_in_the_plane": [0.475, 0.0]}}, "agreement_on_the_narrowing": "The methods agree on the sign. They span 0.021, or 25% of their mean size."}, "at_the_fault_r2SCAN": {"energy_for_each_cell_of_the_plane_meV": 308.7, "area_of_that_cell_ang2": 16.19, "on_the_coarser_mesh_mJ_per_m2": 306, "expansion_along_the_normal_ang": 0.015, "nearest_inequivalent_atoms": [{"element": "As", "height_ang": -4.37, "neighbours_ang": "2 B at 2.078, 2 B at 2.102", "bader_charge_e": -0.2}, {"element": "B", "height_ang": -4.35, "neighbours_ang": "2 As at 2.078, 2 As at 2.116", "bader_charge_e": 0.2}, {"element": "B", "height_ang": -2.64, "neighbours_ang": "2 As at 2.078, 1 As at 2.086, 1 As at 2.101", "bader_charge_e": 0.2}, {"element": "As", "height_ang": -2.59, "neighbours_ang": "2 B at 2.078, 1 B at 2.118, 1 B at 2.166", "bader_charge_e": -0.21}, {"element": "As", "height_ang": -0.96, "neighbours_ang": "2 B at 2.079, 1 B at 2.086, 1 As at 2.448", "bader_charge_e": -0.22}, {"element": "B", "height_ang": -0.76, "neighbours_ang": "1 B at 1.760, 2 As at 2.079, 1 As at 2.166", "bader_charge_e": 0.23}]}, "perfect_crystal_r2SCAN": {"space_group": "F-43m (216)", "unstrained_cell_to_which_the_indices_refer": {"a_ang": 4.785, "b_ang": 4.785, "c_ang": 4.785, "alpha": 90.0, "beta": 90.0, "gamma": 90.0}, "bulk_modulus_at_fixed_shape_and_sites_GPa": 141, "unstrained_gap_eV": 1.38, "stress_xx_yy_zz_GPa_tension_positive": [0.6, 1.8, 9.1], "atoms": [{"element": "B", "neighbours_ang": "2 As at 2.078, 2 As at 2.108", "bader_charge_e": 0.2}, {"element": "As", "neighbours_ang": "2 B at 2.078, 2 B at 2.108", "bader_charge_e": -0.2}]}, "structure_r2SCAN": {"space_group": "Pnnm (58)", "cell_ang": [[3.383, 0.0, 0.0], [0.0, 4.785, 0.0], [0.0, 0.0, 62.754]], "atoms_ang": ["B 1.690 2.273 0.859", "As -0.001 3.480 0.858", "B -0.001 -0.119 2.600", "As 1.690 1.087 2.601", "B 1.690 2.274 4.344", "As -0.001 3.480 4.342", "B -0.001 -0.119 6.084", "As 1.690 1.087 6.087", "B 1.690 2.274 7.830", "As -0.001 3.480 7.825", "B -0.001 -0.119 9.565", "As 1.690 1.087 9.575", "B 1.690 2.273 11.325", "As -0.001 3.480 11.301", "B -0.001 -0.114 13.033", "As 1.690 1.091 13.082", "B 1.690 2.242 14.917", "As -0.001 3.433 14.712", "As -0.001 0.160 16.639", "B 1.690 1.350 16.434", "As 1.690 2.501 18.269", "B -0.001 3.707 18.318", "As -0.001 0.113 20.050", "B 1.690 1.320 20.026", "As 1.690 2.505 21.776", "B -0.001 3.711 21.786", "As -0.001 0.113 23.526", "B 1.690 1.319 23.521", "As 1.690 2.505 25.265", "B -0.001 3.712 25.267", "As -0.001 0.113 27.009", "B 1.690 1.319 27.008", "As 1.690 2.505 28.750", "B -0.001 3.712 28.751", "As -0.001 0.113 30.493", "B 1.690 1.319 30.493", "As 1.690 2.505 32.235", "B -0.001 3.712 32.235", "As -0.001 0.113 33.978", "B 1.690 1.319 33.977", "As 1.690 2.505 35.719", "B -0.001 3.711 35.721", "As -0.001 0.113 37.463", "B 1.690 1.319 37.461", "As 1.690 2.505 39.202", "B -0.001 3.711 39.207", "As -0.001 0.113 40.952", "B 1.690 1.319 40.942", "As 1.690 2.505 42.678", "B -0.001 3.712 42.702", "As -0.001 0.109 44.459", "B 1.690 1.315 44.410", "As 1.690 2.552 46.089", "B -0.001 3.743 46.294", "B -0.001 -0.150 47.811", "As 1.690 1.041 48.016", "B 1.690 2.278 49.695", "As -0.001 3.484 49.646", "B -0.001 -0.119 51.403", "As 1.690 1.087 51.427", "B 1.690 2.274 53.163", "As -0.001 3.480 53.153", "B -0.001 -0.118 54.898", "As 1.690 1.088 54.903", "B 1.690 2.273 56.644", "As -0.001 3.480 56.641", "B -0.001 -0.119 58.384", "As 1.690 1.088 58.386", "B 1.690 2.273 60.128", "As -0.001 3.480 60.127", "B -0.001 -0.119 61.869", "As 1.690 1.087 61.870"]}, "run_times": ["r²SCAN relaxation of the perfect crystal, in our DFT code (2 atoms): 7 s on 8 vCPUs (AMD EPYC).", "a search of a boundary's structures on the learned potential PET-MAD (72 atoms): 63 s on 16 vCPUs (AMD EPYC).", "r²SCAN relaxation of a fault, with single points of it and of the perfect crystal, in our DFT code (72 atoms): 1,668 s on 16 vCPUs (AMD EPYC 9755).", "r²SCAN relaxation of a fault under its strain or carriers, with single points of it and of the perfect crystal, in our DFT code (72 atoms): 681 s on 16 vCPUs (Intel Xeon).", "HSE06 single points on r²SCAN's structures, in our DFT code (72 atoms): 697 s on 32 vCPUs (AMD EPYC).", "PBEsol search for the perfect crystal's volume, in our DFT code (2 atoms): 7 s on 8 vCPUs (AMD EPYC).", "PBEsol single points on r²SCAN's structures, in our DFT code, 2 runs (72 atoms): 63 to 150 s each on 16 vCPUs (AMD EPYC, Intel Xeon).", "LDA search for the perfect crystal's volume, in our DFT code (2 atoms): 5 s on 8 vCPUs (Intel Xeon).", "LDA single points on r²SCAN's structures, in our DFT code, 2 runs (72 atoms): 59 to 90 s each on 16 vCPUs (AMD EPYC).", "TASK single points on r²SCAN's structures, in our DFT code, 2 runs (72 atoms): 130 to 195 s each on 16 vCPUs (AMD EPYC)."]}